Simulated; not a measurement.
{"formula": "Nb2NiRh3", "space_group": "Cmmm", "property": "electric field gradients and quadrupole couplings", "method": {"name": "r²SCAN", "program": "our DFT code", "known_error": "In our tests on 74 crystals, 83 quadrupole couplings of various elements lay typically 10% from the measured ones, and within 25% four times in five, though small ones can be far off."}, "notes": ["The gradients are for atoms at rest. Vzz is the tensor's principal value of largest size. A coupling is the size of eQVzz/h, for the isotope's tabulated quadrupole moment Q (Stone, IAEA, INDC(NDS)-0833, 2021). A site's number counts its element's sites in the structure's order.", "The gradient at Ni is less sure than the known error says. In our repeats of gradients over 0.3 × 10²¹ V/m² that passed our other checks, our DFT code's and VASP's sizes differed by over a quarter at 17 of 48 sites of Ni and 12 of 44 of Ir, against 4% of all others."], "caution": "Some of these results are doubtful; see the notes after them.", "values": {"sites": {"Nb": {"Vzz_1e21_V_per_m2": -1.07, "asymmetry": 0.44, "Vzz_axis": "along b", "isotope": "93Nb", "quadrupole_coupling_size_MHz": 8.28, "highest_NQR_line_MHz": 1.36}, "Ni": {"Vzz_1e21_V_per_m2": -2.14, "asymmetry": 0.43, "isotope": "61Ni", "quadrupole_coupling_size_MHz": 8.38, "highest_NQR_line_MHz": 4.32}, "Rh1": {"Vzz_1e21_V_per_m2": -5.61, "asymmetry": 0.63}, "Rh2": {"Vzz_1e21_V_per_m2": 5.19, "asymmetry": 0.82}}}, "structure": {"cell": {"a": 3.893, "b": 11.929, "c": 3.732}, "sites": [["Nb", "4i", 0, 0.3456, 0], ["Ni", "2a", 0, 0, 0], ["Rh", "2c", 0.5, 0, 0.5], ["Rh", "4j", 0, 0.1645, 0.5]], "relaxed_in": "r²SCAN", "starting_structure": "a calculated one from the Alexandria database"}, "ground_state": {"method": "r²SCAN", "program": "our DFT code", "energy_above_hull_meV_per_atom": 29, "magnetic_order": "none"}, "notes_on_the_results": {"notes": ["By Löwdin's projections, Nb's d orbitals hold 4.17 electrons, and dxy + dx²−y² − (dxz + dyz)/2 − dz² is −0.08, with z along the axis of Vzz. These counts move charge from anions to cations, so they compare only between sites with like neighbours, and to about 0.03 electron. A positive imbalance makes Vzz more positive, but uneven p orbitals, which aren't counted, often outweigh it.", "At Ni, Rh1 and Rh2, a coarser mesh of k-points may change the gradient by up to a quarter, or by 0.04 × 10²¹ V/m² where it is small.", "Where the asymmetry is near 1, Vzz's sign and axis say little."]}, "run_times": {"this_property": ["Our DFT code, r²SCAN single point with electric field gradients (6 atoms, 4,500 k-points): 20 s on 16 vCPUs (AMD EPYC).", "Our DFT code, r²SCAN single point with electric field gradients (6 atoms, 2,112 k-points): 35 s on 4 vCPUs (AMD EPYC).", "Our DFT code, r²SCAN single point (6 atoms, 972 k-points): 24 s on 4 vCPUs (Intel Xeon).", "Together these used 9.3 vCPU-minutes."]}}